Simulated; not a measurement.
{"formula": "Pr2O2BrCl", "space_group": "P4mm", "property": "effective masses", "method": {"name": "r²SCAN without spin–orbit coupling or phonons, as the bare bands' conductivity masses, averaged over each edge's carriers at 300 K", "program": "Our DFT code and BoltzTraP2 26.3.1", "known_error": "We have no test with 4f electrons in the core, and in our tests against HSE06 with spin–orbit coupling, r²SCAN's mean masses were 8% off for the electrons of 12 semiconductors and 13% off for the holes of nine, which were mostly too light."}, "notes": ["A carrier's mass is the harmonic mean over directions.", "The distance to the next band is the least at one k-point, among the states within 0.1 eV of the edge.", "Real 4f levels, which are left out, can lie within the gap, and then take the place of a band edge.", "The remaining notes are on the crystal's structure and ground state.", "Pr is calculated as trivalent, with its 4f electrons held in the core, so their moment and levels are left out. Its PAW file is pslibrary's, regenerated with an added f projector that was set by agreement with VASP.", "Pr's filled 4f level can really lie above the anions' bands, and narrow the gap greatly.", "The gap in r²SCAN is usually too narrow, unless a real 4f level lies inside it."], "structure": {"cell": {"a": 4.097, "c": 7.207}, "sites": [["Pr", "1a", 0, 0, 0], ["Pr", "1b", 0.5, 0.5, 0.332], ["O", "2c", 0.5, 0, 0.1681], ["Br", "1a", 0, 0, 0.5444], ["Cl", "1b", 0.5, 0.5, 0.8146]], "relaxed_in": "r²SCAN", "starting_structure": "a calculated one, made by putting other elements into a structure from the Materials Project or the Crystallography Open Database and relaxing it with the learned potential PET-OMat"}, "values": {"electron_mass_mₑ": 0.52, "electron_masses_by_direction_mₑ": {"in the ab plane": 0.44, "along c": 0.8}, "electron_density_of_states_mass_mₑ": 0.53, "effective_density_of_conduction_states_at_300_K_per_cm3": 9.8e+18, "conduction_bottom_at": "Γ", "distance_to_the_next_conduction_band_eV": 0.31, "hole_mass_mₑ": 1.8, "hole_masses_by_direction_mₑ": {"in the ab plane": 1.6, "along c": 2.5}, "hole_density_of_states_mass_mₑ": 4.2, "effective_density_of_valence_states_at_300_K_per_cm3": 2.2e+20, "valence_top_at": "Γ", "distance_to_the_next_valence_band_eV": 0.0}, "ground_state": {"method": "r²SCAN", "program": "our DFT code", "energy_above_hull_meV_per_atom": 6, "magnetic_order_without_4f_moments": "none"}, "notes_on_the_results": {"notes": ["Two bands meet at the valence top, to within 5 meV."]}, "run_times": {"this_property": ["Our DFT code, r²SCAN single point with band energies, 6 runs (6 atoms, 72 k-points): from 12 s (bands at 54 k-points) to 48 s (bands at 320 k-points) on 4 vCPUs (Intel Xeon), summing to 2.9 min.", "BoltzTraP2, band interpolation and Boltzmann transport (6 atoms, 6 bands, 577 irreducible k-points): 35 s on 4 vCPUs (AMD EPYC).", "Together these used 14 vCPU-minutes."]}}